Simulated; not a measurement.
{"formula": "MgNiP2O7", "space_group": "P-1", "property": "altermagnetism and spin splitting", "method": {"name": "r²SCAN+U (U = 2.4 eV on Ni)", "program": "dft", "known_error": "Its classing of a given order agreed with a second analysis for all 137 antiferromagnets in our tests, so it is as sure as the calculated order and structure."}, "notes": ["In the calculated order, spins are opposed in all of the Ni–Ni pairs at 4.15 Å and in none at 4.96 Å. The real crystal's pattern can be another.", "The remaining notes are on the crystal's structure and ground state.", "In our tests on oxides of divalent Mn or Ni, the gap in r²SCAN with a U was mostly too narrow, by up to 1.8 eV.", "r²SCAN+U can choose the wrong magnetic order, or give one to a crystal that really has none."], "values": {"is_altermagnet": false, "largest_spin_moment_within_a_sphere_μB": 1.71}, "structure": {"cell": {"a": 5.445, "b": 6.357, "c": 7.289, "alpha": 82.38, "beta": 87.24, "gamma": 71.73}, "sites": [["Mg", "2i", 0.1711, 0.3433, 0.3471], ["Ni", "2i", 0.2419, 0.836, 0.7997], ["P", "2i", 0.2659, 0.8039, 0.3869], ["P", "2i", 0.3126, 0.3131, 0.9065], ["O", "2i", 0.1031, 0.649, 0.431], ["O", "2i", 0.1087, 0.0459, 0.3268], ["O", "2i", 0.1433, 0.5466, 0.8293], ["O", "2i", 0.2009, 0.1301, 0.8843], ["O", "2i", 0.3977, 0.31, 0.1039], ["O", "2i", 0.4236, 0.7215, 0.2087], ["O", "2i", 0.447, 0.7862, 0.5465]], "relaxed_in": "r²SCAN+U (U = 2.4 eV on Ni)", "starting_structure": "a calculated one from the Alexandria database"}, "ground_state": {"method": "r²SCAN+U", "program": "dft", "energy_above_hull_meV_per_atom": 4, "magnetic_order": "antiferromagnetic"}, "notes_on_the_results": {"notes": ["It isn't an altermagnet, since a translation takes one spin's atoms to the other's, which makes the two spins' bands the same at every k-point. None of the orders that were searched is one."]}}